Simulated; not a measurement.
{"formula": "CaFe2O(BO3)2", "space_group": "R32", "property": "electric field gradients and quadrupole couplings", "method": {"name": "r²SCAN+U (U = 2.5 eV on Fe)", "program": "dft", "known_error": "In our tests on 74 crystals, none a known magnet or with a U, 83 quadrupole couplings lay typically 10% from the measured ones, but small ones can be far off, and in four salts with nearly degenerate d orbitals Fe's Mössbauer splittings were mostly 1.6 to 3 times too large."}, "notes": ["The gradients are for atoms at rest. Vzz is the tensor's principal value of largest size. A coupling is the size of eQVzz/h, for the isotope's tabulated quadrupole moment Q (Stone, IAEA, INDC(NDS)-0833, 2021). A site's number counts its element's sites in the structure's order.", "The gradients are those of the magnetic state, whose order, uneven filling of the orbitals or slight distortion can give a site a gradient or an asymmetry that the structure's symmetry forbids. Where it makes a site's atoms differ, the largest is given. An NQR line leaves out the hyperfine field of that order, which would split it.", "The remaining notes are on the crystal's structure and ground state.", "In our tests on oxides, the gap in r²SCAN with a U missed measured ones by 0.5 eV on average, and was about as often too wide as too narrow.", "r²SCAN+U can choose the wrong magnetic order, or give one to a crystal that really has none."], "caution": "Some of these results are doubtful; see the notes after them.", "structure": {"cell": {"a": 4.927, "c": 24.367}, "sites": [["Ca", "3a", 0, 0, 0], ["Fe", "6c", 0, 0, 0.4271], ["B", "6c", 0, 0, 0.2702], ["O", "3b", 0, 0, 0.5], ["O", "18f", 0.0145, 0.7289, 0.2716]], "relaxed_in": "r²SCAN+U (U = 2.5 eV on Fe)", "starting_structure": "a calculated one from the Alexandria database"}, "values": {"sites": {"Ca": {"Vzz_1e21_V_per_m2": -3.23, "asymmetry": 0.01, "isotope": "43Ca", "quadrupole_coupling_size_MHz": 3.19, "highest_NQR_line_MHz": 0.684}, "Fe": {"Vzz_1e21_V_per_m2": -8.16, "asymmetry": 0.0}, "B": {"Vzz_1e21_V_per_m2": 2.64, "asymmetry": 0.0, "Vzz_axis": "along c", "isotope": "11B", "quadrupole_coupling_size_MHz": 2.6, "highest_NQR_line_MHz": 1.3}, "O1": {"Vzz_1e21_V_per_m2": 4.22, "asymmetry": 0.0, "isotope": "17O", "quadrupole_coupling_size_MHz": 2.61, "highest_NQR_line_MHz": 0.784}, "O2": {"Vzz_1e21_V_per_m2": 5.93, "asymmetry": 0.86, "isotope": "17O", "quadrupole_coupling_size_MHz": 3.67, "highest_NQR_line_MHz": 0.993}}}, "ground_state": {"method": "r²SCAN+U", "program": "dft", "energy_above_hull_meV_per_atom": 73, "magnetic_order": "antiferromagnetic"}, "notes_on_the_results": {"notes": ["Among the atoms of B, Vzz lies along 2 different directions.", "By Löwdin's projections, B's p orbital along the axis of Vzz holds 0.53 electrons, and the two across it 0.64 each on average. These counts move charge from anions to cations, so they compare only between sites with like neighbours, and to about 0.03 electron. In our tests an imbalance of under 0.2 electron followed the gradient poorly.", "Where the asymmetry is near 1, Vzz's sign and axis say little."]}, "run_times": {"this_property": ["r²SCAN+U single point with electric field gradients (24 atoms, 128 k-points, spin-polarised): 84 s on 16 vCPUs (AMD EPYC).", "r²SCAN+U single point (24 atoms, 128 k-points, spin-polarised): 82 s on 16 vCPUs (AMD EPYC).", "Together these used 44 vCPU-minutes."]}}